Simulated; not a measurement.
{"formula": "K2Cr2SnS6", "space_group": "C2/m", "property": "relaxed structure and formation energy", "method": {"name": "r²SCAN", "program": "dft", "known_error": "On compounds other than oxides and halides in our tests, it missed measured formation enthalpies by 0.06 eV per atom and volumes by 1.6% on average. Its competing phases and elements may have used any of our builds. Put on one zero, their energies agreed within 0.13 meV per atom in nine of ten, but about one magnetic run in fifty ended in another state."}, "notes": ["A learned potential took the relaxation's first steps, and DFT finished it. No distortion of lower symmetry was looked for, except any that an order of spins or orbitals brings, so the crystal may be unstable against one.", "The values with spin–orbit coupling rest on a further run, with no atom moved and the spins started along c. All the others leave it out.", "The hull is built from a list of measured and predicted phases of these elements, in the same method. Most of those were relaxed by a learned potential and then loosely by DFT, which in a few left the potential's cell as it was.", "In our tests the cohesive energies of 22 transition metals missed by 0.4 eV per atom on average, and a compound carries its elements' errors in proportion.", "A label such as S1 counts that element's sites, in the structure's order.", "Our list of phases has no other structure of this formula, so none was compared.", "Its gap is called direct or indirect in the zone of the magnetic cell, which is twice as large as the crystal's primitive cell and folds its bands.", "r²SCAN can choose the wrong magnetic order, or give one to a crystal that really has none."], "caution": "Some of these results are doubtful; see the notes after them.", "structure": {"cell": {"a": 6.255, "b": 10.884, "c": 7.7, "beta": 105.17}, "sites": [["K", "4g", 0, 0.1641, 0], ["Cr", "4h", 0, 0.3329, 0.5], ["Sn", "2c", 0, 0, 0.5], ["S", "4i", 0.289, 0, 0.3185], ["S", "8j", 0.2321, 0.1742, 0.6794]], "relaxed_in": "r²SCAN", "before_relaxation": {"source": "a calculated one from the Alexandria database", "space_group": "C2/m", "cell": {"a": 6.281, "b": 10.986, "c": 7.718, "beta": 105.27}, "sites": [["K", "4g", 0, 0.1636, 0], ["Cr", "4h", 0, 0.3326, 0.5], ["Sn", "2c", 0, 0, 0.5], ["S", "4i", 0.2935, 0, 0.3203], ["S", "8j", 0.233, 0.1756, 0.6784]]}}, "values": {"formation_energy_eV_per_atom": -1.112, "energy_above_hull_meV_per_atom": 0, "cohesive_energy_eV_per_atom": 3.81, "band_gap_eV": 2.06, "gap_is_direct": false, "least_direct_gap_eV": 2.17, "density_g_per_cm3": 3.24, "volume_Å3_per_atom": 23.0, "magnetic_order": "antiferromagnetic", "kind_of_order_is_decided_in_this_method": true, "net_moment_μB_per_formula_unit": 0.0, "formation_energy_with_spin_orbit_eV_per_atom": -1.111, "band_gap_with_spin_orbit_eV": 2.03, "dimensions_of_bonding": 3, "is_polar": false, "nearest_neighbours_Å": {"Cr–S": 2.44, "Sn–S": 2.56, "K–S": 3.14}, "neighbours": {"K": "6 S (2 at 3.14, 2 at 3.18 and 2 at 3.19 Å)", "Cr": "6 S (4 at 2.44 and 2 at 2.46 Å) [CrS₆ octahedron, angles 84 to 93°]", "Sn": "6 S at 2.56 Å [SnS₆ octahedron, angles 85 to 95°]", "S1": "2 Cr at 2.46 Å, 1 Sn at 2.56 Å and 2 K at 3.19 Å", "S2": "2 Cr at 2.44 Å, 1 Sn at 2.56 Å and 2 K at 3.14 and 3.18 Å"}, "shortest_distances_of_other_pairs_Å": {"K–K": 3.57, "Cr–Cr": 3.61, "Cr–Sn": 3.62}, "lowest_mixture_of_other_formulas": [{"formula": "KCrSnS4", "space_group": "P2_1/m", "share_of_atoms": 0.455, "formation_energy_eV_per_atom": -1.019, "structure_is_from": "our own calculations"}, {"formula": "KCr3S5", "space_group": "C2/m", "share_of_atoms": 0.351, "formation_energy_eV_per_atom": -1.182, "structure_is_from": "the Materials Project"}, {"formula": "K6Sn2S7", "space_group": "P2_12_12_1", "share_of_atoms": 0.195, "formation_energy_eV_per_atom": -1.19, "structure_is_from": "the Materials Project"}], "energy_above_that_mixture_meV_per_atom": -3}, "notes_on_the_results": {"notes": ["Through its 6 S, Cr shares edges with 3 Cr and 3 Sn. Through its 6 S, Sn shares edges with 6 Cr. That count leaves out K.", "The formation energy is relative to bcc K, antiferromagnetic bcc Cr, grey Sn and orthorhombic S₈.", "The relaxed crystal is itself among the listed phases, one from Alexandria.", "Without a U, the gap in r²SCAN of a compound with moments on an open d shell can be several times too narrow."]}, "run_times": {"relaxation_and_ground_state": ["The learned potential PET-OMat, first guess at the structure, which DFT may not use (11 atoms): 10 s on 4 vCPUs (AMD EPYC).", "r²SCAN single point, 9 runs: from 8 s (11 atoms, 40 k-points, light settings) to 21 s (22 atoms, 20 k-points, spin-polarised, light settings) on 4 vCPUs (Intel Xeon), summing to 2.4 min.", "r²SCAN single point, 11 runs (spin-polarised): from 4 s (22 atoms, 24 k-points, light settings) to 21 s (11 atoms, 180 k-points) on 16 vCPUs, summing to 1.8 min.", "r²SCAN relaxation, 2 runs (spin-polarised): 14 s (11 atoms, 40 k-points, 5 steps) and 17 s (22 atoms, 24 k-points, 4 steps) on 16 vCPUs (Intel Xeon).", "r²SCAN single point with band energies, 3 runs (22 atoms, spin-polarised): from 8 s (18 k-points, bands at 13 k-points) to 87 s (80 k-points, bands at 65 k-points) on 16 vCPUs, summing to 1.9 min.", "r²SCAN+SOC single point with band energies (22 atoms, 18 k-points, bands at 13 k-points): 23 s on 16 vCPUs (AMD EPYC).", "Together these used 83 vCPU-minutes."]}}